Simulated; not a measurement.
{"formula": "Eu(OH)At", "space_group": "Pnma", "property": "band gap", "method": {"name": "HSE06, without phonons or spin–orbit coupling", "program": "our DFT code", "known_error": "In our tests on three rock-salt chalcogenides of divalent europium, HSE06's gap was 1 to 1.5 eV narrower than the measured one, and we have no test on its other compounds."}, "notes": ["The least direct gap is taken within one spin.", "With divalent europium this gap depends on the code: VASP's is usually about 0.3 eV narrower than our DFT code's.", "HSE06 with spin–orbit coupling isn't set up here for magnets.", "Spin–orbit coupling, which is left out, may change this gap.", "Coordinates of k are in the reciprocal axes of the conventional cell.", "The remaining notes are on the crystal's structure and ground state.", "Nearly all the compounds of At from which the hull is built are copies of like elements' compounds, so a missing competing phase is likelier than usual.", "r²SCAN can make the volume of a compound of divalent Eu 5% too small. Spin–orbit coupling, left out unless a result names it, is strong in At. In our r²SCAN tests it raised four astatides' formation energies by 0.2 eV per At atom, lowered KAtF₄'s by as much, and narrowed the astatides' gaps by up to 0.9 eV.", "r²SCAN puts europium's filled 4f states too high, so the real gap may be much wider than r²SCAN's.", "The ground state's two gaps alone don't show whether spin–orbit coupling has inverted the bands.", "r²SCAN can choose the wrong magnetic order, or give one to a crystal that really has none."], "structure": {"cell": {"a": 7.865, "b": 4.252, "c": 10.94}, "sites": [["Eu", "4c", 0.1762, 0.25, 0.0765], ["O", "4c", 0.3718, 0.25, 0.4684], ["H", "4c", 0.2934, 0.25, 0.4004], ["At", "4c", 0.4731, 0.25, 0.8205]], "relaxed_in": "r²SCAN", "starting_structure": "a guess, made by putting other elements into another crystal's structure, with its cell estimated from like compounds, by learned potentials and a fit to DFT's volumes"}, "values": {"band_gap_eV": 2.04, "gap_type": "indirect", "valence_top_at": "zone-boundary point k = (0, 0.5, 0)", "conduction_bottom_at": "Γ", "least_direct_gap_eV": 2.09, "least_direct_gap_at": "Γ", "band_gap_with_spin_orbit_eV": null}, "ground_state": {"method": "r²SCAN", "program": "our DFT code", "energy_above_hull_meV_per_atom": 0, "band_gap_eV": 0.29, "band_gap_with_spin_orbit_eV": 0.06, "magnetic_order": "ferromagnetic"}, "notes_on_the_results": {"notes": ["Both edges belong to the majority spin."]}, "run_times": {"this_property": ["Our DFT code, HSE06 single point with band energies (16 atoms, 30 k-points, bands at 8 k-points, spin-polarised): 2.2 min on 16 vCPUs (Intel Xeon)."]}}